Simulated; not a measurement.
{"formula": "CaLaCrVO6", "space_group": "Pc", "property": "band gap", "method": {"name": "HSE06, without phonons or spin–orbit coupling", "program": "dft", "known_error": "In our tests on 44 magnetic insulators of 3d metals, HSE06 missed the measured gap, mostly an edge of absorption, by 0.7 eV on average, and was usually too wide."}, "notes": ["Whether the gap is direct is judged in the zone of the magnetic cell, which is twice as large as the crystal's primitive cell and folds its bands.", "Excitations within a partly filled d shell can absorb light far below this gap.", "The remaining notes are on the crystal's structure and ground state.", "r²SCAN+U can choose the wrong magnetic order, or give one to a crystal that really has none."], "values": {"band_gap_eV": 2.76, "gap_type": "indirect", "least_direct_gap_eV": 2.81, "sizes_of_the_largest_moments_within_atomic_spheres_μB": {"Cr": 2.37, "V": 0.78}}, "structure": {"cell": {"a": 5.395, "b": 5.42, "c": 9.405, "beta": 124.64}, "sites": [["Ca", "2a", 0, 0.2127, 0], ["La", "2a", 0.4889, 0.2733, 0.4976], ["Cr", "2a", 0.7423, 0.2515, 0.2482], ["V", "2a", 0.2444, 0.2508, 0.7501], ["O", "2a", 0.0008, 0.4578, 0.7841], ["O", "2a", 0.0584, 0.0314, 0.2838], ["O", "2a", 0.4154, 0.4656, 0.2091], ["O", "2a", 0.4851, 0.0351, 0.72], ["O", "2a", 0.5637, 0.2613, 0.9982], ["O", "2a", 0.9312, 0.2325, 0.5005]], "relaxed_in": "r²SCAN+U (U = 1 eV on Cr and 1 eV on V)", "starting_structure": "a calculated one from the Materials Project"}, "ground_state": {"method": "r²SCAN+U", "program": "dft", "energy_above_hull_meV_per_atom": 11, "band_gap_eV": 1.2, "magnetic_order": "antiferromagnetic"}, "run_times": {"this_property": ["HSE06 single point with band energies (40 atoms, 16 k-points, bands at 3 k-points, spin-polarised): 6.7 min on 16 vCPUs (AMD EPYC)."]}}